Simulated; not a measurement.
{"formula": "Nb3Ir", "space_group": "Pm-3n", "property": "electron–phonon coupling and superconductivity", "method": {"name": "Harmonic phonons and their coupling to the electrons by linear response in PBEsol, with spin–orbit coupling, and then the isotropic Eliashberg equations, with an assumed μ* of 0.13, the conventional value (arXiv:cond-mat/9604124), which we take at the phonons' root mean square energy", "program": "dft", "known_error": "In our tests on 11 heavy superconductors it gave 0.4 to 3.4 times the measured transition temperatures, and typically 0.8 times."}, "notes": ["The mesh of phonons stands for a supercell 15 Å wide. The electrons' smearing of 0.4 eV, with which the phonons were calculated, can hide a weak charge-density wave. For the sums over the Fermi surface, the phonons and their coupling were interpolated onto a much denser mesh.", "Our own script gets the gap at 0 K, which is Δ and not 2Δ, from the isotropic transition by Mitrović's fit, the coherence length from that gap, and the penetration depth from λ and the plasma energy, as means over directions for a crystal without defects.", "It's in PBEsol since we don't run r²SCAN's linear response with spin–orbit coupling."], "caution": "Some of these results are doubtful; see the notes after them.", "structure": {"cell": {"a": 5.149}, "sites": [["Nb", "6c", 0.25, 0, 0.5], ["Ir", "2a", 0, 0, 0]], "relaxed_in": "r²SCAN", "starting_structure": "a measured one from the Crystallography Open Database"}, "values": {"electron_phonon_coupling_lambda": 0.74, "lambda_by_the_element_that_moves": {"Nb": 0.52, "Ir": 0.22}, "three_lowest_branches_share_of_lambda_percent": 10, "most_strongly_coupled_share_of_the_zone_that_gives_half_of_lambda_percent": 44, "superconducting_temperature_K": 6.4, "superconducting_temperature_at_other_mu_star_K": {"0.10": 8.4, "0.16": 4.6}, "superconducting_temperature_anisotropic_K": 7.4, "superconducting_temperature_by_mcmillans_formula_K": 6.7, "superconducting_temperature_by_allen_and_dynes_formula_K": 6.9, "superconducting_gap_meV": 1.0, "gap_spread_percent": 28, "london_penetration_depth_nm": 69, "coherence_length_nm": 40, "sommerfeld_coefficient_with_phonon_enhancement_mJ_per_K2_per_mol_of_formula_units": 14, "states_of_both_spins_at_fermi_level_per_eV_per_atom": 0.85, "plasma_energy_eV": 3.8, "root_mean_square_fermi_speed_1e6_m_per_s": 0.33, "coupling_weighted_logarithmic_mean_phonon_energy_meV": 18, "coupling_weighted_root_mean_square_phonon_energy_meV": 20, "lambda_times_mean_square_phonon_energy_meV2": 310, "phonon_energy_below_which_half_of_lambda_lies_meV": 18, "highest_phonon_energy_meV": 38}, "measured": ["The measured superconducting critical temperature is 1.7 K (quoted by Alekseevskii, Soviet Physics Uspekhi, 1968).", "Measured: superconducting temperature 1.9 K (A15).", "Measured: superconducting temperature 1.76 K (A15)."], "ground_state": {"method": "r²SCAN", "program": "dft", "energy_above_hull_meV_per_atom": 0, "magnetic_order": "none"}, "notes_on_the_results": {"notes": ["The values aren't for the structure given, but for the one to which it relaxes again in PBEsol without spin–orbit coupling, where its volume is 2.2% smaller.", "The density of states is averaged over much less than 0.1 eV, and a mean over that range differs from it.", "The anisotropic transition temperature is from equations that let the gap vary over the Fermi surface, and follow the density of states away from the Fermi level. At a quarter of that temperature, the middle 90% of the states at the Fermi level have gaps of 0.95 to 1.28 meV, a spread of 28% of their mean.", "With an eighth of the points on the mesh for the Fermi surface, λ comes out 3% lower, and the transition 0.4 K lower. The full mesh's density of states is within 3% of the converged one. The phonons' own mesh wasn't refined. The phonons were calculated directly at none of the wavevectors that would double the primitive cell, so an instability there could be missed."]}, "run_times": {"this_property": ["PBEsol single point, 2 runs (8 atoms): 5 s (5×5×5 k-mesh) and 7 s (686 k-points) on 4 vCPUs (AMD EPYC).", "PBEsol relaxation (8 atoms, 7×7×7 k-mesh, 5 steps): 8 s on 4 vCPUs (AMD EPYC).", "PBEsol+SOC DFPT electron–phonon coupling with its ground state, Boltzmann resistivity and Eliashberg equations (8 atoms, 6×6×6 k-mesh, 3×3×3 q-mesh, 16×16×16 fine k- and q-mesh): 18 min on 60 vCPUs (Intel Xeon).", "Together these used 18 vCPU-hours."]}}